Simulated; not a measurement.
{"formula": "LaSe", "space_group": "Fm-3m", "property": "plasma frequency and Fermi velocity", "method": {"name": "r²SCAN+rVV10", "program": "The DFT code and BoltzTraP2 26.3.1", "known_error": "In our tests on 28 metals, its plasma frequencies missed the measured ones by 13% in the median and were mostly too high, most of all in the magnets Fe and FeSn, at 1.7 and 2.6 times the measured."}, "notes": ["BoltzTraP2 interpolated the bands from 120 irreducible k-points. The sums over the Fermi surface are at 300 K, without spin–orbit coupling. The plasma frequency is Drude's, unscreened. All electrons are taken to have one mean free path λ, which isn't calculated. Correlations that make electrons heavier are left out."], "values": {"plasma_frequency_eV": 5.59, "rms_fermi_velocity_1e5_m_per_s": 7.22, "resistivity_times_mean_free_path_1e-16_ohm_m2": 12.2}, "structure": {"cell": {"a": 6.08}, "sites": [["La", "4a", 0, 0, 0], ["Se", "4b", 0.5, 0.5, 0.5]], "relaxed_in": "r²SCAN+rVV10", "starting_structure": "a measured one from the Crystallography Open Database"}, "ground_state": {"method": "r²SCAN+rVV10", "program": "dft", "energy_above_hull_meV_per_atom": 0, "magnetic_order": "none"}, "run_times": {"this_property": ["r²SCAN+rVV10 single point with band energies, 3 runs (2 atoms, 9×9×9 k-mesh): from 2 s (bands at 56 k-points) to 3 s (bands at 320 k-points) on 4 vCPUs (AMD EPYC), summing to 8 s.", "BoltzTraP2, band interpolation and Boltzmann transport, 2 runs (2 atoms, 3 bands): 8 s (56 irreducible k-points) and 9 s (120 irreducible k-points) on 4 vCPUs (Intel Xeon).", "Together these used 1.7 vCPU-minutes."]}}